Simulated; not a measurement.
{"formula": "Ca10Ge16B6O51", "space_group": "Pba2", "property": "relaxed structure and ground state", "method": {"name": "r²SCAN+D3", "program": "dft", "in_general": "The crystal is relaxed with density functional theory in a plane-wave PAW code, using r²SCAN+D3, with spin. That is r²SCAN, a meta-GGA functional, with the D3(BJ) correction for dispersion forces. DFT starts from a learned potential's guess (PET-MAD or PET-OMat) where that lies near the starting structure, and from the starting structure too where the guess goes far. A few collinear magnetic orders are tried wherever a moment survives, and the relaxation keeps the starting symmetry unless such an order lowers it. All this is at 0 K, for perfectly ordered crystals, without zero-point energy, spin–orbit coupling or a Hubbard U. D3 adds an attraction between pairs of atoms, whose strength goes by their elements and their numbers of neighbours. It is used with Becke–Johnson damping and without its three-body term. D4 has one, but its pair terms differ too, since they depend on charges and have other fitted numbers. In the binding between layers, chains or molecules, that difference outweighed the triples in about half of 38 crystals that we compared. For some elements the pairs' strength can change abruptly with the number of neighbours, which put steps of up to 75 meV per atom in the energies of their measured crystals as we scaled the cells. Such steps turned up with Cr, Mn, Fe, Co, Ni, Ge, Mo, Tc, Ru, Pd, In, Sn, W, Re, Tl and Pb, though seldom with some of them."}, "notes": ["The dispersion term of r²SCAN+D3 can change abruptly with an atom's number of neighbours. As we scaled measured crystals' cells, this put steps of up to 5 meV per atom in the energies of some with Ge. We didn't check this crystal or its elements' references for such a step. One could make its cell and energy wrong."], "structure": {"cell": {"a": 15.069, "b": 26.293, "c": 4.707}, "sites": [["Ca", "4c", 0.0066, 0.0988, -0.0002], ["Ca", "4c", 0.1161, 0.7957, 0.0127], ["Ca", "4c", 0.1385, 0.6462, 1], ["Ca", "4c", 0.1466, 0.2234, 0.0143], ["Ca", "4c", 0.2455, 0.9246, 0.0313], ["Ge", "4c", 0.0091, 0.7155, 0.5136], ["Ge", "4c", 0.0411, 0.4226, 0.5218], ["Ge", "4c", 0.0805, 0.3463, 0.0217], ["Ge", "4c", 0.1072, 0.9942, 0.5131], ["Ge", "4c", 0.1469, 0.5252, 0.5181], ["Ge", "4c", 0.1886, 0.1296, 0.5202], ["Ge", "4c", 0.2153, 0.0494, 0.0204], ["Ge", "4c", 0.2147, 0.3232, 0.5257], ["B", "4c", 0.0197, 0.1782, 0.4802], ["B", "4c", 0.1238, 0.8812, 0.4898], ["B", "4c", 0.2007, 0.7229, 0.5526], ["O", "2a", 0, 0, 0.6797], ["O", "4c", 0.0015, 0.3823, 0.791], ["O", "4c", 0.0058, 0.2285, 0.3236], ["O", "4c", 0.0177, 0.6677, 0.2566], ["O", "4c", 0.0251, 0.1813, 0.7742], ["O", "4c", 0.05, 0.854, 0.3609], ["O", "4c", 0.0565, 0.5556, 0.3534], ["O", "4c", 0.0679, 0.2888, 0.7883], ["O", "4c", 0.103, 0.1582, 0.3303], ["O", "4c", 0.1065, 0.47, 0.6882], ["O", "4c", 0.1116, 0.401, 0.2507], ["O", "4c", 0.1109, 0.7185, 0.6986], ["O", "4c", 0.1112, 0.0414, 0.2492], ["O", "4c", 0.116, 0.9349, 0.3436], ["O", "4c", 0.1293, 0.8822, 0.7836], ["O", "4c", 0.1445, 0.0913, 0.7891], ["O", "4c", 0.1467, 0.3015, 0.2526], ["O", "4c", 0.1763, 0.3643, 0.7899], ["O", "4c", 0.1848, 0.9937, 0.7906], ["O", "4c", 0.1869, 0.5655, 0.787], ["O", "4c", 0.2007, 0.7226, 0.2602], ["O", "4c", 0.2037, 0.8575, 0.3402], ["O", "4c", 0.2212, 0.5043, 0.2531], ["O", "4c", 0.2393, 0.77, 0.6991], ["O", "4c", 0.2451, 0.6033, 0.2532], ["O", "4c", 0.2475, 0.1784, 0.696]], "relaxed_in": "r²SCAN+D3", "starting_structure": "a measured one from the Crystallography Open Database", "before_relaxation": {"space_group": "Pba2", "cell": {"a": 15.119, "b": 26.338, "c": 4.714}, "sites": [["Ca", "4c", 0.0071, 0.0986, 0], ["Ca", "4c", 0.1161, 0.7956, 0.0095], ["Ca", "4c", 0.138, 0.6457, 0.9988], ["Ca", "4c", 0.1468, 0.2235, 0.0119], ["Ca", "4c", 0.2459, 0.9247, 0.0261], ["Ge", "4c", 0.0088, 0.7155, 0.5107], ["Ge", "4c", 0.0412, 0.4223, 0.517], ["Ge", "4c", 0.0807, 0.3461, 0.018], ["Ge", "4c", 0.1074, 0.9942, 0.511], ["Ge", "4c", 0.147, 0.5252, 0.5138], ["Ge", "4c", 0.1885, 0.1293, 0.5162], ["Ge", "4c", 0.2154, 0.0493, 0.0168], ["Ge", "4c", 0.2147, 0.3232, 0.5212], ["B", "4c", 0.0198, 0.1785, 0.4807], ["B", "4c", 0.1249, 0.8808, 0.4898], ["B", "4c", 0.2007, 0.7227, 0.5388], ["O", "2a", 0, 0, 0.6728], ["O", "4c", 0.0018, 0.3822, 0.7872], ["O", "4c", 0.0064, 0.2285, 0.3211], ["O", "4c", 0.0176, 0.6677, 0.2529], ["O", "4c", 0.0253, 0.1812, 0.7718], ["O", "4c", 0.0499, 0.854, 0.3587], ["O", "4c", 0.057, 0.5561, 0.3537], ["O", "4c", 0.0675, 0.2891, 0.7823], ["O", "4c", 0.1031, 0.158, 0.3273], ["O", "4c", 0.1071, 0.47, 0.6805], ["O", "4c", 0.1112, 0.4007, 0.2461], ["O", "4c", 0.1114, 0.7183, 0.6914], ["O", "4c", 0.1118, 0.0413, 0.2458], ["O", "4c", 0.1161, 0.9351, 0.3399], ["O", "4c", 0.1291, 0.8822, 0.7827], ["O", "4c", 0.1448, 0.0909, 0.7845], ["O", "4c", 0.1466, 0.3016, 0.2507], ["O", "4c", 0.1763, 0.3639, 0.7859], ["O", "4c", 0.1844, 0.9942, 0.7861], ["O", "4c", 0.1877, 0.5651, 0.7825], ["O", "4c", 0.2009, 0.7224, 0.2555], ["O", "4c", 0.2032, 0.8576, 0.3379], ["O", "4c", 0.2208, 0.5046, 0.2487], ["O", "4c", 0.2399, 0.7699, 0.6934], ["O", "4c", 0.2451, 0.6028, 0.2493], ["O", "4c", 0.2478, 0.1779, 0.6922]]}}, "values": {"volume_Å3_per_atom": 11.23, "density_g_per_cm3": 4.35, "formation_energy_eV_per_atom": -2.471, "band_gap_eV": 3.86, "least_direct_gap_eV": 3.93, "magnetic_order": "none"}, "measured": ["The calculation began from the structure of COD 4326211 (Inorganic Chemistry, 2011, doi:10.1021/ic2008254)."], "notes_on_the_results": {"notes": ["Relaxed Ca₁₀Ge₁₆B₆O₅₁: space group Pba2, 166 atoms in the primitive cell, 11.23 Å³ per atom, 4.35 g/cm³", "Neighbours: Ca1 and Ca3 have 8 O (7 at 2.26 to 2.64 and 1 at 3.01 to 3.16 Å) [more O from 3.36 Å]. Ca2 has 8 O at 2.43 to 2.60 Å. Ca4 has 8 O at 2.34 to 2.58 Å. Ca5 has 8 O (7 at 2.28 to 2.47 and 1 at 3.00 Å). Ge1, Ge2, Ge4, Ge5, Ge6 and Ge8 have 4 O at 1.74 to 1.80 Å [GeO₄ tetrahedron, angles 102 to 122°]. Ge3 and Ge7 have 6 O at 1.86 to 1.91 Å [GeO₆ octahedron, angles 84 to 96°]. B1, B2 and B3 have 4 O at 1.38 to 1.58 Å. O1 has 2 Ge at 1.80 Å (128° apart) and 2 Ca at 3.01 Å. O2, O4, O8, O11, O13, O16, O17, O18, O19, O20, O23 and O25 have 2 Ge at 1.74 to 1.91 Å (119 to 126° apart) and 1 Ca at 2.26 to 2.48 Å. O3, O9, O12, O14, O22, O24 and O26 have 1 B at 1.52 to 1.58 Å, 1 Ge at 1.74 to 1.77 Å (B–O–Ge 120 to 127°) and 2 Ca at 2.36 to 2.64 Å. O5, O15 and O21 have 1 B at 1.38 to 1.39 Å and 3 Ca at 2.34 to 2.58 Å. O6 has 2 B at 1.45 and 1.46 Å (132° apart) and 2 Ca at 2.27 and 2.45 Å. O7 and O10 have 2 Ge at 1.76 to 1.77 Å (125 to 127° apart) and 1 Ca at 3.00 to 3.16 Å. The shortest Ca–B distance is 3.05 Å, Ge–Ge 3.13 Å, Ca–Ge 3.31 Å and Ca–Ca 3.33 Å.", "Formation energy: −2.471 eV per atom, from fcc Ca (space group Fm-3m), Ge (space group Fd-3m), α-rhombohedral B (space group R-3m) and O₂ molecules.", "Magnetism: no moments survive from a start with parallel spins.", "Band gap (r²SCAN+D3): 3.86 eV, indirect, from the zone-boundary point k = (0, 0, 0.5) to Γ. The least direct gap is 3.93 eV, at Γ. Here k is in the reciprocal axes of the conventional cell."]}, "run_times": {"this_calculation": ["The learned potential PET-MAD, first guess at the structure, which DFT may not use (166 atoms): 63 s on 4 vCPUs (Intel Xeon).", "r²SCAN+D3 single point, 2 runs (166 atoms): 2.9 min (24 k-points) and 4.3 min (8 k-points, spin-polarised) on 16 vCPUs (AMD EPYC).", "r²SCAN+D3 relaxation (166 atoms, 8 k-points, 5 steps): 2.3 min on 16 vCPUs (Intel Xeon).", "r²SCAN+D3 single point with band energies, 2 runs (166 atoms, 8 k-points): 8.8 min (bands at 15 k-points) and 9.4 min (bands at 52 k-points) on 16 vCPUs (Intel Xeon).", "s-dftd3, D3 dispersion energies at several volumes (166 atoms): 1 s on 4 vCPUs (Intel Xeon).", "Together these used 7.5 vCPU-hours."]}}